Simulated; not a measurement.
{"formula": "ScTaO4", "space_group": "Pnc2", "property": "surface energy and band edges", "of": {"face": "(1 1 1)", "terminations": ["O, with O at 0.51 Å and O at 0.94 Å beneath it as cut", "O, with O at 1.14 Å beneath it as cut"]}, "method": {"name": "r²SCAN on a slab", "program": "dft"}, "notes": ["The cut isn't flat, but goes round some atoms.", "The cut breaks 12.8 Sc–O (2.07 to 2.14 Å) and 4.3 Ta–O (2.16 Å) bonds per nm², for the two new faces together.", "The slab's two sides differ, so its energy and stress are their means, and any pair of numbers is in the order of the terminations.", "The slab is bare and stoichiometric. A learned potential (PET-OMat) chose its cut.", "The values leave out spin–orbit coupling.", "The remaining notes are on the crystal's structure and ground state.", "In a wide-gap oxide of Ti, V, Nb, Ta, Mo or W, the gap in r²SCAN is typically 0 to 15% below the measured edge of absorption, by our tests."], "caution": "Some of these results are doubtful; see the notes after them.", "structure": {"cell": {"a": 5.141, "b": 4.781, "c": 5.686}, "sites": [["Sc", "2a", 0, 0, 0], ["Ta", "2b", 0.5, 0, 0.354], ["O", "4c", 0.1862, 0.212, 0.2857], ["O", "4c", 0.342, 0.738, 0.5638]], "relaxed_in": "r²SCAN", "starting_structure": "a calculated one from the Alexandria database", "slab": {"atoms": 72, "thickness_A": 17.9, "surface_cell": {"a": 7.02, "b": 7.43, "gamma": 64.0}}}, "values": {"mean_surface_energy_J_per_m2": null, "ionisation_energy_eV": null, "electron_affinity_eV": null}, "ground_state": {"method": "r²SCAN", "program": "dft", "energy_above_hull_meV_per_atom": 17, "magnetic_order": "none"}, "notes_on_the_results": {"notes": ["As cut, the slab has an electric field inside, from a polar cut or from charge that passes between its sides, and it wasn't relaxed. Another termination of this face needn't have one. Such a field tilts a slab's levels, and makes its energy depend on its thickness. So its figures are unreliable, and none is given as a value.", "The remaining notes are on the crystal's structure and ground state.", "The crystal lies 17 meV per atom above another structure of this formula, one from the Materials Project in space group P2/c."], "on_the_method": {"known_error": "None applies, since it gives no value."}}, "run_times": {"this_property": ["The learned potential PET-OMat, first guess at the structure, which DFT may not use (12 atoms): 8 s on 4 vCPUs (AMD EPYC).", "The learned potential PET-OMat, screening and relaxations of candidate slabs, 5 runs (at most 128 atoms): from 88 s (1 face) to 9.3 min (13 faces) on 16 vCPUs, summing to 20 min.", "r²SCAN single point, 10 runs: from 12 s (36 atoms, 16 k-points, cell with vacuum) to 2.4 min (60 atoms, 96 k-points, cell with vacuum) on 16 vCPUs (AMD EPYC), summing to 6.1 min.", "r²SCAN single point, 7 runs: from 10 s (12 atoms, 100 k-points) to 30 s (36 atoms, 9 k-points, cell with vacuum) on 4 vCPUs (AMD EPYC), summing to 1.9 min.", "r²SCAN relaxation in a fixed cell, 4 runs (12 k-points, cell with vacuum): from 15 s (36 atoms, 5 steps) to 37 s (60 atoms, 9 steps) on 16 vCPUs (AMD EPYC), summing to 99 s.", "r²SCAN single point with band energies, 2 runs (60 atoms, 16 k-points, bands at 38 k-points, cell with vacuum): 52 to 53 s each on 16 vCPUs (AMD EPYC).", "r²SCAN single point with band energies, 2 runs (12 atoms, bands at 1 k-point): 7 s (36 k-points) and 8 s (54 k-points) on 4 vCPUs (AMD EPYC).", "HSE06 single point with band energies (12 atoms, 36 k-points, bands at 1 k-point): 12 s on 16 vCPUs (AMD EPYC).", "HSE06 single point, 2 runs (36 atoms, 9 k-points, cell with vacuum): 35 to 38 s each on 16 vCPUs (AMD EPYC).", "Together these used 8.4 vCPU-hours.", "These runs were for 6 cuts of its faces together."]}}